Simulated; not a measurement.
{"material": "amorphous TiO₂", "defect": "Pd in place of Ti", "method": "These results are calculated by density functional theory, in the hybrid HSE06 unless a key names another functional. The film is modelled by 6 periodic cells, with no surface, which were chosen from 8 for a low energy and a wide gap. First the learned potential PET-MAD-S 1.6 quenched them from the melt at about 50 K/ps, with springs to keep hot anions from pairing. r²SCAN then aged each by keeping whichever of over 100 local disturbances lowered it, and r²SCAN+rVV10 relaxed it to zero stress. Plain r²SCAN then relaxed its atoms once more. Each site is a random Ti atom of a cell. The film only relaxes about the defect, and isn't melted or annealed with it, so an impurity that was there during growth may be bonded otherwise. Our plane-wave PAW DFT code relaxed each charge at fixed volume and spin, first in r²SCAN (500 eV) from distorted starts and from the neighbouring charges' structures, and then in HSE06 (450 eV) from the best of those, and at some sites also from the bond that two holes make in the cell with nothing added, at Γ. Spin–orbit coupling and zero-point motion are left out. Charged cells have Kumagai and Oba's correction, and vertical levels that of Gake et al., both in our own code, with the film's dielectric constants from perturbation theory in r²SCAN, at Γ in one to three of its cells. A carrier that is trapped away from the defect gets a point charge of its own, even in a neutral cell. Where such a neutral has one pair and no spin, the defect's point charge is shifted by the dipole of the ions' moves. With a distant carrier the correction is rough, and can be off by more than the error stated below.", "known_error": "In our tests, mostly on vacancies, H and main-group guests in oxides and nitrides, a site's thermodynamic level in HSE06 moved by 0.05 eV in VASP at the same structures (root mean square), by 0.2 in a cell four times as large, and by 0.2 with 60% more starts, which moved a mean of six sites by 0.1. Most hardly moved, and a few by 1 eV or more. Those starts moved HSE06's vertical levels by 0.4 eV, and formation energies in both HSE06 and r²SCAN by 0.2, apart from two sites in Si₃N₄. Where we compared them, HSE06's gaps of such cells lay from about 1.5 eV under measured ones (SiO₂ and AlN) to about 1 over (Nb₂O₅), so whether a level near an edge is in a real film's gap isn't settled.", "check_against_measurements": "In HSE06, eleven vertical levels in amorphous oxides were 0.9 eV from measured absorption, photoemission and detrapping energies (root mean square), which misses our bar of 0.6, though an absorption also has the attraction that these leave out. The error in a change was 1.2 eV, against 2.1 for predicting none. HSE06's thermodynamic levels in two silicate glasses failed against redox potentials in melts: under 80% of pairs were in order, and changes were worse than predicting none. A melt compensates each charge and these cells don't, and the errors follow the defect's charge, by about 1 eV for each unit.", "definitions": "A level is the Fermi level at which two relaxed charges are equal in energy, whatever barrier lies between them. A vertical level keeps the atoms of its first charge, and has no attraction between electron and hole. Each method's edges are its own highest filled and lowest empty levels of the same cell with nothing added. They can be tail states, and they and the film's own traps can lie on the miscoordinated atoms that a fast quench leaves. U is the level at which a charge gains an electron less that at which it loses one. It is given only at sites where every carrier is on or beside the defect, and the spin on the Pd changes in both steps with no bond between anions made or broken, so its mean needn't be the difference of the mean levels. A carrier counts as spread if under about half of it lies in a sphere of 15 atoms' volume. So small a cell can't hold a shallow, hydrogen-like state. A state with no unpaired electron is spin-restricted. Each method has its own state of each charge, which is the lowest that it found before any correction, except that one with a spread carrier has to be 0.7 eV lower to count, and one with a carrier trapped elsewhere 0.5 eV. Charges that weren't tried can be lower, as the film itself can trap further carriers. A bond is any contact within 0.45 Å of the covalent radii's sum that no third atom bridges at over 80°. But two cations, or two anions, that have two N or O neighbours in common count as bonded only if they share a filled orbital near the gap. Formation energies have the Fermi level at the method's own valence edge, and exchange atoms with fcc Pd and ω-Ti. They leave out what the glass itself gained, where undoing the defect shows a gain. If the Pd held all the change, its formal valence would be the charge plus 4.", "charges_tried": ["+1", "0", "−1", "−2", "−3", "−4"], "sites": 6, "levels": [{"charges": "+1/0", "above_valence_edge_in_hse06_ev": null, "below_conduction_edge_in_hse06_ev": null, "above_valence_edge_by_site_in_hse06_ev": [null, 1.43, 1.71, 1.27, null, null], "above_valence_edge_where_all_carriers_are_on_or_beside_the_defect_in_hse06_ev": null, "above_valence_edge_in_r2scan_ev": null, "notes_on_hse06": ["At 2 of the 6 sites there is no value, as at charge +1 and 0 two holes may do better in the bond that they make in the cell with nothing added, which the search didn't settle.", "At 1 of the 6 sites there is no value, as at charge +1 two holes may do better in the bond that they make in the cell with nothing added, which the search didn't settle.", "At 1 of the 6 sites a carrier lies mainly on the film's atoms beyond the defect's first neighbours at charge +1, in a trap that the film has anyway or that the defect made."]}, {"charges": "0/−1", "above_valence_edge_in_hse06_ev": null, "below_conduction_edge_in_hse06_ev": null, "above_valence_edge_by_site_in_hse06_ev": [2.23, 2.52, 1.38, 2.23, null, null], "above_valence_edge_in_r2scan_ev": null, "notes_on_hse06": ["At 2 of the 6 sites there is no value, as at charge 0 two holes may do better in the bond that they make in the cell with nothing added, which the search didn't settle."]}, {"charges": "−1/−2", "above_valence_edge_in_hse06_ev": {"mean": 2.05, "standard_deviation": 0.51, "sites": 6}, "below_conduction_edge_in_hse06_ev": {"mean": 2.19, "standard_deviation": 0.48, "sites": 6}, "above_valence_edge_by_site_in_hse06_ev": [2.78, 2.14, 2.06, 1.94, 2.19, 1.2], "above_valence_edge_in_r2scan_ev": {"mean": 1.53, "standard_deviation": 0.45, "sites": 6}}, {"charges": "−2/−3", "above_valence_edge_in_hse06_ev": {"mean": 3.33, "standard_deviation": 0.2, "sites": 6}, "below_conduction_edge_in_hse06_ev": {"mean": 0.91, "standard_deviation": 0.17, "sites": 6}, "above_valence_edge_by_site_in_hse06_ev": [3.42, 3.52, 3.5, 3.26, 3.31, 2.98], "above_valence_edge_in_r2scan_ev": {"mean": 2.63, "standard_deviation": 0.2, "sites": 6}}, {"charges": "−3/−4", "above_valence_edge_in_hse06_ev": {"mean": 3.86, "standard_deviation": 0.35, "sites": 6}, "below_conduction_edge_in_hse06_ev": {"mean": 0.38, "standard_deviation": 0.37, "sites": 6}, "above_valence_edge_by_site_in_hse06_ev": [3.69, 3.92, 3.34, 4.27, 3.72, 4.2], "above_valence_edge_in_r2scan_ev": {"mean": 2.88, "standard_deviation": 0.28, "sites": 6}, "notes_on_hse06": ["At 2 of the 6 sites it lies above the conduction edge, so charge −4 is at best metastable."]}, {"charges": "+1/−1", "above_valence_edge_in_hse06_ev": null, "below_conduction_edge_in_hse06_ev": null, "above_valence_edge_by_site_in_hse06_ev": [null, 1.97, 1.54, 1.75, null, null], "above_valence_edge_where_all_carriers_are_on_or_beside_the_defect_in_hse06_ev": null, "above_valence_edge_in_r2scan_ev": null, "notes_on_hse06": ["At 3 of the 6 sites there is no value, as at charge +1 two holes may do better in the bond that they make in the cell with nothing added, which the search didn't settle.", "At 1 of the 6 sites a carrier lies mainly on the film's atoms beyond the defect's first neighbours at charge +1, in a trap that the film has anyway or that the defect made."]}, {"charges": "0/−2", "above_valence_edge_in_hse06_ev": null, "below_conduction_edge_in_hse06_ev": null, "above_valence_edge_by_site_in_hse06_ev": [2.51, 2.33, 1.72, 2.08, null, null], "above_valence_edge_in_r2scan_ev": null, "notes_on_hse06": ["At 2 of the 6 sites there is no value, as at charge 0 two holes may do better in the bond that they make in the cell with nothing added, which the search didn't settle."]}, {"charges": "−2/−4", "above_valence_edge_in_hse06_ev": {"mean": 3.59, "standard_deviation": 0.13, "sites": 6}, "below_conduction_edge_in_hse06_ev": {"mean": 0.65, "standard_deviation": 0.14, "sites": 6}, "above_valence_edge_by_site_in_hse06_ev": [3.55, 3.72, 3.42, 3.77, 3.51, 3.59], "above_valence_edge_in_r2scan_ev": {"mean": 2.75, "standard_deviation": 0.11, "sites": 6}}], "vertical_levels": [{"from_charge": "+1", "to_charge": "0", "above_valence_edge_in_hse06_ev": null, "below_conduction_edge_in_hse06_ev": null, "above_valence_edge_by_site_in_hse06_ev": [null, 3.33, null, 3.44, null, null], "notes_on_hse06": ["At 4 of the 6 sites there is no value, as a carrier lay away from the defect, the orbital nearest the gap wasn't the defect's, the changed state wasn't found on it, a calculation failed, or a relaxed state is in doubt. Any mean leaves such sites out."]}, {"from_charge": "0", "to_charge": "−1", "above_valence_edge_in_hse06_ev": null, "below_conduction_edge_in_hse06_ev": null, "above_valence_edge_by_site_in_hse06_ev": [3.5, 3.65, 2.63, 3.42, null, null], "notes_on_hse06": ["At 2 of the 6 sites there is no value, as a carrier lay away from the defect, the orbital nearest the gap wasn't the defect's, the changed state wasn't found on it, a calculation failed, or a relaxed state is in doubt. Any mean leaves such sites out."]}, {"from_charge": "−1", "to_charge": "0", "above_valence_edge_in_hse06_ev": {"mean": 0.77, "standard_deviation": 0.32, "sites": 6}, "below_conduction_edge_in_hse06_ev": {"mean": 3.47, "standard_deviation": 0.31, "sites": 6}, "above_valence_edge_by_site_in_hse06_ev": [0.99, 1.06, 0.26, 1.05, 0.6, 0.68]}, {"from_charge": "−1", "to_charge": "−2", "above_valence_edge_in_hse06_ev": {"mean": 3.52, "standard_deviation": 0.28, "sites": 6}, "below_conduction_edge_in_hse06_ev": {"mean": 0.72, "standard_deviation": 0.27, "sites": 6}, "above_valence_edge_by_site_in_hse06_ev": [3.81, 3.65, 3.09, 3.77, 3.34, 3.44]}, {"from_charge": "−2", "to_charge": "−1", "above_valence_edge_in_hse06_ev": {"mean": 0.97, "standard_deviation": 0.42, "sites": 6}, "below_conduction_edge_in_hse06_ev": {"mean": 3.27, "standard_deviation": 0.4, "sites": 6}, "above_valence_edge_by_site_in_hse06_ev": [1.65, 0.76, 1.04, 0.89, 1.09, 0.37]}, {"from_charge": "−2", "to_charge": "−3", "above_valence_edge_in_hse06_ev": {"mean": 4.3, "standard_deviation": 0.27, "sites": 3}, "below_conduction_edge_in_hse06_ev": {"mean": -0.07, "standard_deviation": 0.23, "sites": 3}, "above_valence_edge_by_site_in_hse06_ev": [4.58, null, null, 4.27, null, 4.04], "notes_on_hse06": ["At 2 of the 6 sites it lies within the conduction band.", "At 3 of the 6 sites there is no value, as a carrier lay away from the defect, the orbital nearest the gap wasn't the defect's, the changed state wasn't found on it, or a calculation failed. Any mean leaves such sites out."]}, {"from_charge": "−3", "to_charge": "−2", "above_valence_edge_in_hse06_ev": {"mean": 1.88, "standard_deviation": 0.32, "sites": 6}, "below_conduction_edge_in_hse06_ev": {"mean": 2.37, "standard_deviation": 0.31, "sites": 6}, "above_valence_edge_by_site_in_hse06_ev": [1.66, 2.35, 1.96, 2.12, 1.51, 1.65]}, {"from_charge": "−4", "to_charge": "−3", "above_valence_edge_in_hse06_ev": {"mean": 2.78, "standard_deviation": 0.57, "sites": 6}, "below_conduction_edge_in_hse06_ev": {"mean": 1.46, "standard_deviation": 0.6, "sites": 6}, "above_valence_edge_by_site_in_hse06_ev": [2.83, 2.65, 1.83, 2.91, 2.88, 3.6]}], "u_by_charge_in_hse06_ev": {"−1": null, "−2": {"mean": 1.28, "standard_deviation": 0.38, "sites": 6}, "−3": {"mean": 0.53, "standard_deviation": 0.51, "sites": 6}}, "states_in_hse06": [{"charge": "+1", "sites_by_where_its_carriers_lie": null, "sites_where_it_is_the_lowest_of_the_charges_tried_somewhere_in_the_gap": 3, "sites_where_the_lowest_charge_is_unknown_as_one_has_no_energy": 3, "sites_by_unpaired_electrons": null, "sites_by_element_with_most_spin": null, "sites_with_a_new_bond_between_anions": null, "spin_on_the_added_Pd_where_the_state_has_unpaired_electrons": null, "bonds_of_the_added_Pd": null, "formation_energy_in_r2scan_ev": null}, {"charge": "0", "sites_by_where_its_carriers_lie": null, "sites_where_it_is_the_lowest_of_the_charges_tried_somewhere_in_the_gap": 2, "sites_where_the_lowest_charge_is_unknown_as_one_has_no_energy": 3, "sites_by_unpaired_electrons": null, "bonds_of_the_added_Pd": null, "formation_energy_in_r2scan_ev": null}, {"charge": "−1", "sites_by_where_its_carriers_lie": {"on or beside the defect": 6}, "sites_where_it_is_the_lowest_of_the_charges_tried_somewhere_in_the_gap": 1, "sites_where_the_lowest_charge_is_unknown_as_one_has_no_energy": 3, "sites_by_unpaired_electrons": {"1": 6}, "sites_by_element_with_most_spin": {"Pd": 6}, "spin_on_the_added_Pd_where_the_state_has_unpaired_electrons": {"mean": 0.64, "standard_deviation": 0.02, "sites": 6}, "bonds_of_the_added_Pd": {"O": {"mean_number": 5.7, "mean_length_angstrom": 2.06}}, "formation_energy_in_r2scan_ev": {"mean": 10.85, "standard_deviation": 0.21, "sites": 6}}, {"charge": "−2", "sites_by_where_its_carriers_lie": {"on or beside the defect": 6}, "sites_where_it_is_the_lowest_of_the_charges_tried_somewhere_in_the_gap": 3, "sites_where_the_lowest_charge_is_unknown_as_one_has_no_energy": 3, "sites_by_unpaired_electrons": {"0": 5, "2": 1}, "sites_by_element_with_most_spin": {"Pd": 1}, "spin_on_the_added_Pd_where_the_state_has_unpaired_electrons": {"mean": 1.39, "sites": 1}, "bonds_of_the_added_Pd": {"O": {"mean_number": 4.3, "mean_length_angstrom": 2.05}}, "formation_energy_in_r2scan_ev": {"mean": 12.38, "standard_deviation": 0.37, "sites": 6}}, {"charge": "−3", "sites_by_where_its_carriers_lie": {"on or beside the defect": 6}, "sites_where_it_is_the_lowest_of_the_charges_tried_somewhere_in_the_gap": 2, "sites_where_the_lowest_charge_is_unknown_as_one_has_no_energy": 3, "sites_by_unpaired_electrons": {"1": 6}, "sites_by_element_with_most_spin": {"Pd": 6}, "spin_on_the_added_Pd_where_the_state_has_unpaired_electrons": {"mean": 0.77, "standard_deviation": 0.01, "sites": 6}, "bonds_of_the_added_Pd": {"O": {"mean_number": 3.5, "mean_length_angstrom": 2.17}}, "formation_energy_in_r2scan_ev": {"mean": 15.01, "standard_deviation": 0.52, "sites": 6}}, {"charge": "−4", "sites_by_where_its_carriers_lie": {"on or beside the defect": 6}, "sites_where_it_is_the_lowest_of_the_charges_tried_somewhere_in_the_gap": 2, "sites_where_the_lowest_charge_is_unknown_as_one_has_no_energy": 3, "sites_by_unpaired_electrons": {"0": 6}, "bonds_of_the_added_Pd": {"O": {"mean_number": 2.5, "mean_length_angstrom": 2.12}, "Ti": {"mean_number": 0.3, "mean_length_angstrom": 2.67}}, "formation_energy_in_r2scan_ev": {"mean": 17.89, "standard_deviation": 0.48, "sites": 6}}], "film": {"cells": 6, "atoms_in_a_cell": {"O": 72, "Ti": 36}, "atoms_of_all_its_cells_by_number_of_bonds_in_r2scan": {"O": {"2": 92, "3": 292, "4": 48}, "Ti": {"4": 3, "5": 57, "6": 137, "7": 19}}, "density_in_r2scan_rvv10_g_per_cm3": 3.85, "static_dielectric_constant_in_r2scan": 33.0, "electronic_dielectric_constant_in_r2scan": 5.6, "gap_in_hse06_ev": 4.24, "gap_in_r2scan_ev": 2.98, "cells_found_to_trap_one_hole_stably_with_nothing_added_in_hse06": "6 of 6", "level_of_that_hole_above_valence_edge_in_hse06_ev": {"mean": 1.12, "standard_deviation": 0.08, "sites": 6}, "cells_found_to_trap_one_electron_stably_with_nothing_added_in_hse06": "6 of 6", "level_of_that_electron_above_valence_edge_in_hse06_ev": {"mean": 3.54, "standard_deviation": 0.08, "sites": 6}}, "run_times": ["a batch of r²SCAN relaxations in our DFT code, 214 runs (108 atoms): 12 to 693 s each on 16 vCPUs (AMD EPYC, Intel Xeon).", "a batch of HSE06 relaxations in our DFT code, 68 runs (108 atoms): 33 to 1,978 s each on 16 vCPUs (AMD EPYC).", "a batch of HSE06 single points in our DFT code, 6 runs (108 atoms): 404 to 516 s each on 16 vCPUs (AMD EPYC).", "a further HSE06 relaxation in our DFT code (108 atoms): 125 s on 16 vCPUs (Intel Xeon).", "a further HSE06 relaxation in our DFT code, 2 runs (108 atoms): 119 to 275 s each on 8 vCPUs (Intel Xeon).", "a further r²SCAN relaxation in our DFT code (108 atoms): 66 s on 16 vCPUs (Intel Xeon)."]}